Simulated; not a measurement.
{"formula": "MnB", "space_group": "Pnma", "property": "lattice thermal conductivity", "of": {"temperature_K": 600}, "method": {"name": "the phonons' Boltzmann equation with three-phonon, four-phonon and isotope scattering but none by electrons or spins, and wave-like tunnelling between branches, on forces from r²SCAN", "program": "The DFT code, phono3py 4.13 and FourPhonon 1.3, with our own scripts for the force constants", "known_error": "In our test on six metals, against the lattice's part in published calculations that have the electrons' scattering, three came within 15% and three were about 2 to 4 times too high, and four carbides and nitrides that we checked for their high values were 4 to 9 times too high."}, "notes": ["The conductivity is a mean over directions, for the perfect lattice as it is at 0 K, whether or not that survives to this temperature.", "The force constants were fitted to the forces in 140 randomly displaced supercells, without the long-range forces of Born charges, which need a gap.", "The forces are those of its ferromagnetic order at 0 K. Heat that the spins carry is left out, and so is their scattering of phonons.", "In r²SCAN the crystal has no gap, or one of under 0.1 eV. Heat that electrons carry, which is most of a good metal's, is left out, and so is their scattering of phonons. In our test, InAs, InSb and black phosphorus, whose calculated gaps are under 0.1 eV, came within 13% of their measured conductivities. Cu, TiC and θ-TaN came within 15% of the lattice's part in published calculations that have that scattering, but W was 4 times as high. Al was about 2 to 3.5 times as high as published even without it.", "The strongest bonds set the cubic forces' share, which says little of a loosely held atom.", "The carriers' medians are weighted by the heat that each mode carries, and that of the free path needn't be the product of the other two. These medians follow whichever modes still carry the heat, so more scattering can raise them.", "Branches are counted from the lowest at each wavevector.", "The phonons' mesh has 1,485 wavevectors, and a listed mode's share of the heat is that of all its equivalent wavevectors together. The modes nearest Γ also stand for the longer waves that the mesh misses, so their shares, and those of the lowest frequencies, depend on the mesh.", "Tunnelling between branches is in the conductivity, and is left out of the shares of the heat and of the medians. Tunnelling isn't calculated again for any figure in grains, with one isotope or without four-phonon scattering.", "The grains' walls are taken to scatter every phonon.", "The heat capacity and the diffusivity too are the vibrations' alone.", "The supercells' electrons are smeared by 0.2 eV, which weakens any anomaly that comes from the Fermi surface.", "Wavevectors q are in the reciprocal axes of the conventional cell.", "The remaining notes are on the crystal's structure and ground state.", "r²SCAN can give a metal moments that are too large, or that the real one lacks, and can choose the wrong order."], "values": {"conductivity_W_per_m_K": 30, "conductivity_by_axis_W_per_m_K": {"a": 25, "b": 36, "c": 30}, "isotopically_pure_conductivity_W_per_m_K": 31, "conductivity_in_100_nm_grains_W_per_m_K": 19, "lattice_thermal_diffusivity_mm2_per_s": 6.8, "isochoric_heat_capacity_MJ_per_m3_K": 4.49, "heat_carriers": {"median_free_path_nm": 56, "median_speed_km_per_s": 4.7, "median_lifetime_ps": 11, "percent_of_heat_capacity_that_carries_half_the_heat": 1.8}, "frequency_below_which_heat_is_carried_cm-1": {"50%": 157, "90%": 242}, "percent_of_heat_by_frequency_cm-1": {"0 to 100": 19, "100 to 150": 26, "150 to 200": 29, "200 to 250": 17, "250 to 300": 6, "over 300": 3}, "percent_of_heat_by_branch": {"1": 31, "2": 24, "3": 30, "4": 5, "5": 4, "6": 1, "7 to 24": 6}, "modes_that_carry_the_most_heat": [{"branch": 3, "at": "q = (0, 1/15, 0)", "equivalent_wavevectors": 2, "frequency_cm-1": 67, "speed_km_per_s": 8.8, "lifetime_ps": 52, "percent_of_heat": 2.2}, {"branch": 3, "at": "q = (1/9, 1/15, 1/11)", "equivalent_wavevectors": 8, "frequency_cm-1": 112, "speed_km_per_s": 8.6, "lifetime_ps": 13, "percent_of_heat": 1.5}, {"branch": 3, "at": "q = (1/9, 1/15, 2/11)", "equivalent_wavevectors": 8, "frequency_cm-1": 156, "speed_km_per_s": 7.9, "lifetime_ps": 18, "percent_of_heat": 1.5}, {"branch": 3, "at": "q = (0, 1/15, 1/11)", "equivalent_wavevectors": 4, "frequency_cm-1": 96, "speed_km_per_s": 8.8, "lifetime_ps": 19, "percent_of_heat": 1.4}, {"branch": 3, "at": "q = (1/9, 0, 0)", "equivalent_wavevectors": 2, "frequency_cm-1": 52, "speed_km_per_s": 7.7, "lifetime_ps": 42, "percent_of_heat": 1.2}, {"branch": 3, "at": "q = (1/9, 2/15, 1/11)", "equivalent_wavevectors": 8, "frequency_cm-1": 158, "speed_km_per_s": 7.8, "lifetime_ps": 14, "percent_of_heat": 1.1}, {"branch": 3, "at": "q = (1/9, 0, 1/11)", "equivalent_wavevectors": 4, "frequency_cm-1": 86, "speed_km_per_s": 8.4, "lifetime_ps": 18, "percent_of_heat": 1.1}, {"branch": 3, "at": "q = (2/9, 1/15, 1/11)", "equivalent_wavevectors": 8, "frequency_cm-1": 145, "speed_km_per_s": 7.8, "lifetime_ps": 13, "percent_of_heat": 1.1}], "heat_capacity_weighted_anharmonic_linewidth_percent_of_frequency": 1.2, "cubic_forces_at_classical_thermal_displacements_percent_of_harmonic": 18, "four_phonon_percent_of_heat_carrying_phonons_scattering": 4, "tunnelling_percent_of_conductivity": 1}, "structure": {"cell": {"a": 5.485, "b": 2.956, "c": 4.106}, "sites": [["Mn", "4c", 0.1749, 0.25, 0.1223], ["B", "4c", 0.0339, 0.25, 0.6162]], "relaxed_in": "r²SCAN", "starting_structure": "a measured one from the Crystallography Open Database"}, "ground_state": {"method": "r²SCAN", "program": "dft", "energy_above_hull_meV_per_atom": 0, "magnetic_order": "ferromagnetic"}, "notes_on_the_results": {"notes": ["The conductivity would be 5% higher without four-phonon scattering, and 2% lower in the relaxation-time approximation.", "Our own correction for the longest sound waves, which phono3py's mesh samples poorly, gives 7% of the conductivity.", "A separate calculation of its harmonic spectrum, by frozen waves, found no imaginary mode at its own wavevectors."]}, "run_times": {"this_property": ["Drawing of randomly displaced supercells: 2 s on 4 vCPUs (Intel Xeon).", "r²SCAN single point, 144 runs (spin-polarised): from 40 s (24 atoms, 72 k-points) to 5.8 min (40 atoms, 5×5×5 k-mesh) on 16 vCPUs, summing to 4.3 h.", "phono3py and FourPhonon, phonon Boltzmann transport with three-phonon scattering and randomly sampled four-phonon processes, after a fit of force constants to given forces (8 atoms, 1,485 three-phonon q-points): 4.2 min on 16 vCPUs (Intel Xeon).", "Together these used 70 vCPU-hours."]}}